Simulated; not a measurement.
{"formula": "Al", "space_group": "P6_3/mmc", "property": "plasma frequency and Fermi velocity", "method": {"name": "r²SCAN", "program": "The DFT code and BoltzTraP2 26.3.1", "known_error": "In our tests on 28 metals, its plasma frequencies missed the measured ones by 13% in the median and were mostly too high, most of all in the magnets Fe and FeSn, at 1.7 and 2.6 times the measured."}, "notes": ["BoltzTraP2 interpolated the bands from 1600 irreducible k-points. The sums over the Fermi surface are at 300 K, without spin–orbit coupling. The plasma frequency is Drude's, unscreened. All electrons are taken to have one mean free path λ, which isn't calculated. Correlations that make electrons heavier are left out.", "The remaining notes are on the crystal's structure and ground state.", "A crystal with this formula and space group has been made, but this one began from another, predicted structure, and needn't have the same arrangement of atoms."], "caution": "The crystal's structure or ground state is in some doubt; see the notes after the results.", "structure": {"cell": {"a": 2.824, "c": 9.253}, "sites": [["Al", "2a", 0, 0, 0], ["Al", "2c", "1/3", "2/3", 0.25]], "relaxed_in": "r²SCAN", "starting_structure": "a calculated one from the Alexandria database"}, "values": {"plasma_frequency_eV": 11.43, "rms_fermi_velocity_1e5_m_per_s": 15.2, "resistivity_times_mean_free_path_1e-16_ohm_m2": 5.96, "lowest_plasma_frequency_eV": 10.97, "highest_plasma_frequency_eV": 12.3, "resistivity_times_mean_free_path_along_best_axis_1e-16_ohm_m2": 5.65, "resistivity_times_mean_free_path_along_worst_axis_1e-16_ohm_m2": 6.14}, "measured": ["Measured on Al (Fm-3m): plasma energy 15.1 eV (Drude plasma energy).", "Measured on Al (Fm-3m): plasma energy 14.9 eV.", "Measured on Al (Fm-3m): plasma energy 14.76 eV (Drude parameter).", "Measured on Al (Fm-3m): product of resistivity and mean free path 7.6 10⁻¹⁶ Ω m² (single crystal, by Fuchs' model, residual resistivity against thickness)."], "ground_state": {"method": "r²SCAN", "program": "dft", "energy_above_hull_meV_per_atom": 16, "magnetic_order": "none"}, "notes_on_the_results": {"notes": ["The plasma frequency is 10.97 eV in the ab plane and 12.30 along c, with a root mean square of 11.43. On their own k-mesh, these sums have 0.35 states per eV and atom at the Fermi level.", "The resistivity times λ is 6.14 × 10⁻¹⁶ Ω m² in the ab plane and 5.65 along c, with a harmonic mean of 5.96.", "The remaining notes are on the crystal's structure and ground state.", "Another structure of this formula, a measured one (COD 9012002) in space group Fm-3m, lies 15 meV per atom below the crystal."]}, "run_times": {"this_property": ["r²SCAN single point with band energies, 6 runs (4 atoms, 980 k-points): from 6 s (bands at 90 k-points) to 10 s (bands at 320 k-points) on 4 vCPUs (AMD EPYC), summing to 47 s.", "r²SCAN single point with band energies (4 atoms, 980 k-points, bands at 1,600 k-points): 8 s on 16 vCPUs (AMD EPYC).", "BoltzTraP2, band interpolation and Boltzmann transport, 4 runs (4 atoms, 5 bands): from 10 s (90 irreducible k-points) to 32 s (1,600 irreducible k-points) on 4 vCPUs (Intel Xeon), summing to 66 s.", "Together these used 9.7 vCPU-minutes."]}}